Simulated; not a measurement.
{"formula": "VNi2Ru", "space_group": "I-4m2", "property": "optical response and colour of a metal", "method": {"name": "r²SCAN", "program": "dft", "known_error": "In our tests on 21 metals, its reflectance near 633 nm missed the measured one by 4 percentage points in the median, but by 19 to 28 in copper, TiN and AuAl₂, and in an earlier test by 38 in VN."}, "notes": ["The spectrum is that of independent particles, without local fields or spin–orbit coupling. The free electrons' damping isn't calculated, but taken as 0.1 eV. The transitions between bands are smeared by 0.1 eV, and their lifetimes, which would smooth peaks and dips, are left out.", "A reflectance is a flat surface's at normal incidence, and the colour is that of its mirror reflection in daylight. They and ε are means over polarisations. The film is free-standing and has that mean ε, and the sunlight is AM1.5G. The sphere is far smaller than the wavelength, and a value for a range is a mean over photon energy.", "These are the figures of the magnetic order that is given, and can change much with that order. The plasma energy and colour can be far off if the moments are false.", "The lowest plasmon is taken as the first energy at which ε₁ rises through zero with an ε₂ under 2, or under 5 if that zero is sharp. The strongest peak of energy loss can lie far higher. Over 8 eV ε₁ often grazes zero, so the plasmon can be many eV wide, and another zero could have counted. Its energy hasn't been tested against measurement."], "caution": "The crystal's structure or ground state is in some doubt; see the notes after the results.", "values": {"unscreened_plasma_energy_of_free_electrons_eV": 4.36, "polarisation_of_plasmon_and_onset": "none, as they are those of the mean ε", "lowest_plasmon_eV": 11.33, "interband_onset_eV": null, "reflectance_percent": {"450 nm": 69, "550 nm": 67, "633 nm": 64, "650 nm": 64}, "permittivity_at_633_nm": {"ε1": 5.1, "ε2": 45}, "interband_ε2": {"0.5 eV": 101, "0.75 eV": 55, "1 eV": 45, "1.25 eV": 44, "1.5 eV": 43, "2 eV": 45, "3 eV": 28, "5 eV": 7.2}, "colour_CIELAB": {"L*": 85, "a*": -1, "b*": -2, "C*": 2}, "sunlight_absorbed_by_an_opaque_piece_percent": 33, "daylight_through_a_10_nm_film_percent": 8, "width_of_hyperbolic_range_eV": 0.0, "absorption_of_a_small_sphere_in_water_um2_per_um3": {"400 to 700 nm": 6.8, "700 to 1350 nm": 3.0}, "mean_interband_ε2_from_800_to_2500_nm": 53}, "structure": {"cell": {"a": 3.674, "c": 7.049}, "sites": [["V", "2a", 0, 0, 0], ["Ni", "2b", 0, 0, 0.5], ["Ni", "2c", 0, 0.5, 0.25], ["Ru", "2d", 0, 0.5, 0.75]], "relaxed_in": "r²SCAN", "starting_structure": "a calculated one from the Alexandria database"}, "ground_state": {"method": "r²SCAN", "program": "dft", "energy_above_hull_meV_per_atom": 77, "magnetic_order": "ferrimagnetic"}, "notes_on_the_results": {"notes": ["The mean ε₁ first rises through zero at 0.98 eV, but with an ε₂ of 47 that is too damped to count as a plasmon. The lowest zero that is sharp, or has little loss, is the plasmon at 11.33 eV.", "Up to 8 eV, the mean ε₂ of the transitions between bands has a local peak of 3.7 at 7.6 eV. It is already over 1 at 0.3 eV, the lowest energy that is looked at, so no onset is given. A clear window, in which it stays under 1 just above the plasmon, is looked for only where the plasmon lies under 5 eV.", "At 633 nm, depending on the polarisation, it reflects 65% across c and 62% along c, a contrast of 4 points by the unrounded values.", "The absorption of a small sphere of it in water has no strong, clear peak between 0.5 and 5 eV, but rises to 61 μm² per μm³ by 5 eV. The sphere's plasmon needs ε₁ near −3.5 and a small ε₂.", "From 0.85 eV to 1.28 eV, ε₁ is negative for one polarisation and positive for another, and that is the widest of several such stretches. But to count as hyperbolic it has to be larger in size than ε₂ in both, and no such range is 0.05 eV wide. Within that stretch it comes nearest at 1.04 eV, where ε is 11 + 45i across c and −12 + 50i along c.", "The remaining notes are on the crystal's structure and ground state.", "DFT often gives a metal weak moments that the real one lacks, so this one's may not be real."]}, "run_times": {"this_property": ["r²SCAN single point with independent-particle optics (4 atoms, 4,500 k-points, 2,250-point k-mesh for the optics, 71 bands, k·p interpolation between the k-points, spin-polarised): 5.2 min on 4 vCPUs (Intel Xeon)."]}}